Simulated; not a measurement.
{"case": "Sb in place of Si at the interface of ZrSi(001) on Si(111)", "method": "The results below are calculated by density functional theory, and not measured. Each follows the name of its functional. The learned potential PET-MAD relaxed 183 starting structures. From its lowest and displacements of the best, r²SCAN in our DFT code (PAW, 500 eV, Gaussian smearing of 0.1 eV) relaxed 20 to 0.02 eV/Å on a shifted 3×3 k-mesh, and gave the listed sites' values on 6×6. The slab has a dipole correction. Its two ends are held, at the distance that PET-MAD's relaxation or else the clean cell gave, unless r²SCAN's stress across it was over 0.3 GPa and so reset that. HSE06, also in our DFT code, ran on the whole cell at r²SCAN's structures. Its value is its difference from r²SCAN on 4×4, added to r²SCAN's. Taking that on 3×3 instead moves the energies and shifts that are given by up to 0.01 eV. Band edges are the bulk crystal's in the same functional, placed in the cell by the potential at its atoms. For the lower density, only each region's lowest site, and any undistorted rival of a distorted one, were relaxed again by r²SCAN in a wider cell, with spin where they had it and values on 3×3. The meshes leave a change of under about 0.03 eV between the densities unresolved. A site has spin only where a moment is given. Nothing has spin–orbit coupling.", "check_against_measurements": "This method failed its check against measurements: r²SCAN missed 14 segregation and partition energies at silicides and germanides by 0.46 eV (root mean square), against 0.28 eV for guessing zero, though nearly all of those rest on one study each and about half weren't at equilibrium. Its shifts at the lowest site missed 22 measured changes in the effective barrier, mostly at unknown densities of dopant, by 0.26 eV, against 0.29 eV for guessing no change, and had the right sign for only 11 of the 15 that were 0.1 eV or more. No measurement tested the segregation energy from the semiconductor's interior, which site is lowest, the barriers themselves, or any value in HSE06 or at the lower density.", "numerical_checks": "In 24 cases at contacts, r²SCAN single points in VASP came within 0.08 eV of our DFT code's for one segregation energy each and any shift, and a finer k-mesh moved those by up to 0.04 eV. A longer search found no lower site for that energy but for a form of Se in Si that only a dense sheet can take. A slab thinner by a fifth moved four dopants' energies at one contact by up to 0.07 eV from the semiconductor's interior and 0.13 eV from the metal's.", "limits": "This is one ordered interface at 0 K, with one dopant atom in each cell. It has no steps, dislocations, vacancies, clusters or second phases, which can dominate a real sample, and nothing tests whether so much of the dopant would dissolve.", "interface": "Calculated figures here are r²SCAN's, unless another method is named. ZrSi (FeB type, space group Pnma, with a = 7.01, b = 3.79 and c = 5.32 Å before straining) is laid with its (001) face on Si(111), and its [0 1 0] direction along the semiconductor's [1 0 −1]. The semiconductor has r²SCAN's own lattice, and the contact is strained to fit it, by +1.5% along that direction and −4.8% across it. That leaves it under a mean compression of 3.9 GPa, which a relaxed film lacks. That stress raises a dopant's energy inside the contact by about 0.12 eV for each 5 Å³ that it adds, and does the opposite for one that shrinks the crystal. This orientation was picked because it fits a small cell, and needn't be the one in which a real film grows. The Si ends in a plane of 4 Si. The next plane has 2 Zr and 2 Si, and the one over it 2 Zr and 2 Si. The bonds from the semiconductor to the contact, up to 1.2 times the sum of the covalent radii, are 10 Si–Zr of 2.77 to 2.98 Å and 2 Si–Si of 2.37 Å. The slab has 29 Å of the semiconductor under 15 Å of the contact. The contact's far face is held on the strained crystal's sites, and is bare. Hydrogen closes every bond of the semiconductor's far face. The learned potential PET-MAD searched over where each crystal ends and how the two lie, with single atoms of Zr and Si added or removed, and r²SCAN relaxed 3 of its lowest structures. The lowest of those was taken. Short anneals with that potential then found no lower arrangement of the same atoms. The search may have missed a lower structure, and kept only abrupt ones, so any mixing or further reaction of the two crystals is left out. The structure wasn't compared with a measured one.", "definitions": "The segregation energy is that of the cell with Sb on the lowest site found at the interface, less that with it on the lowest found in one side's interior, both in place of Si. It is negative where the dopant prefers the interface, which reaches from about 4.4 Å under the boundary to 4.2 Å over it. The boundary is the height at which Si, below, meets ZrSi. The energies in sites count from that lowest site at the interface. Every cell is neutral and has one dopant, so in an interior too the dopants form a sheet. Its carriers can pass to the other side, 1 to 2 nm away, so that reference isn't a bulk crystal's at a set Fermi level. The shift is the doped cell's barrier for electrons less the clean cell's, from the electrostatic potential at the deep atoms of each side, so that it includes any band bending in the first 1 to 2 nm. The barrier for holes changes by as much the other way. A barrier lies between the Fermi level and a band edge of bulk Si, and is negative where the Fermi level is in that band. Sb was also tried in place of Zr or as an interstitial, with DFT only where the potential put that near the lowest. Sites that replace different atoms are compared at the chemical potentials that the crystals Si and ZrSi set.", "warnings": ["Some of these results are doubtful; see the notes after them."], "dopant_density_in_1e14_per_cm2": 1.95, "segregation_energy_eV": {"from the interior of Si": {"r2SCAN": -0.96, "HSE06": -1.04}, "from the interior of ZrSi": {"r2SCAN": -1.47, "HSE06": -1.46}}, "electron_barrier_shift_eV": {"r2SCAN": -0.16, "HSE06": -0.26}, "lowest_site_at_the_interface": {"relaxed_in": "r2SCAN", "place": "the first atomic layer of Si", "sort": "in place of Si", "height_over_the_boundary_A": -0.8, "neighbours": "3 Si at 2.56 to 2.63 Å and 2 Zr at 3.06 to 3.07 Å", "replaces_atom": 76}, "partition_energy_eV": {"inside ZrSi less inside Si": {"r2SCAN": 0.52, "HSE06": 0.42}}, "barriers_eV": {"r2SCAN": {"clean": {"for electrons": 0.17, "for holes": 0.61}, "doped": {"for electrons": 0.01, "for holes": 0.77}}, "HSE06": {"clean": {"for electrons": 0.29, "for holes": 0.86}, "doped": {"for electrons": 0.03, "for holes": 1.12}}}, "at_a_lower_density_in_r2SCAN": {"dopant_density_in_1e14_per_cm2": 0.49, "segregation_energy_eV": {"from the interior of Si": -0.98, "from the interior of ZrSi": -1.59}, "electron_barrier_shift_eV": -0.09, "neighbours_at_the_interface": "3 Si at 2.57 to 2.65 Å and 2 Zr at 3.05 to 3.08 Å"}, "sites": [{"relaxed_in": "r2SCAN", "place": "the interior of Si", "sort": "in place of Si", "height_over_the_boundary_A": -14.4, "neighbours": "4 Si at 2.55 to 2.58 Å", "replaces_atom": 36, "counts_as_the_interface": false, "energy_eV": {"r2SCAN": 0.96, "HSE06": 1.04}, "raises_the_upper_ends_levels_against_the_lowers_by_eV": {"r2SCAN": 0.22}}, {"relaxed_in": "r2SCAN", "place": "the sixth atomic layer of Si", "sort": "in place of Si", "height_over_the_boundary_A": -8.1, "neighbours": "4 Si at 2.55 to 2.57 Å", "replaces_atom": 40, "counts_as_the_interface": false, "energy_eV": {"r2SCAN": 0.93}, "raises_the_upper_ends_levels_against_the_lowers_by_eV": {"r2SCAN": 0.16}}, {"relaxed_in": "r2SCAN", "place": "the third atomic layer of Si", "sort": "in place of Si", "height_over_the_boundary_A": -4.0, "neighbours": "4 Si at 2.54 to 2.62 Å", "replaces_atom": 74, "counts_as_the_interface": true, "energy_eV": {"r2SCAN": 0.72, "HSE06": 0.75}, "electron_barrier_shift_eV": {"r2SCAN": -0.16, "HSE06": -0.27}}, {"relaxed_in": "r2SCAN", "place": "the second atomic layer of Si", "sort": "in place of Si", "height_over_the_boundary_A": -1.9, "neighbours": "4 Si at 2.56 to 2.59 Å", "replaces_atom": 75, "counts_as_the_interface": true, "energy_eV": {"r2SCAN": 0.48}, "electron_barrier_shift_eV": {"r2SCAN": -0.16}}, {"relaxed_in": "r2SCAN", "place": "the first atomic layer of Si", "sort": "in place of Si", "height_over_the_boundary_A": -0.8, "neighbours": "3 Si at 2.56 to 2.63 Å and 2 Zr at 3.06 to 3.07 Å", "replaces_atom": 76, "counts_as_the_interface": true, "energy_eV": {"r2SCAN": 0.0, "HSE06": 0.0}, "electron_barrier_shift_eV": {"r2SCAN": -0.16, "HSE06": -0.26}}, {"relaxed_in": "r2SCAN", "place": "the first atomic layer of ZrSi", "sort": "in place of Si", "height_over_the_boundary_A": 0.9, "neighbours": "1 Si at 2.58 Å and 5 Zr at 2.78 to 2.89 Å", "replaces_atom": 90, "counts_as_the_interface": true, "energy_eV": {"r2SCAN": 0.58}, "electron_barrier_shift_eV": {"r2SCAN": -0.1}}, {"relaxed_in": "r2SCAN", "place": "the interior of ZrSi", "sort": "in place of Si", "height_over_the_boundary_A": 10.1, "neighbours": "2 Si at 2.66 Å and 7 Zr at 2.79 to 2.96 Å", "replaces_atom": 110, "counts_as_the_interface": false, "energy_eV": {"r2SCAN": 1.47, "HSE06": 1.46}}], "change_in_an_electrons_potential_energy": {"about": "In r²SCAN, with the dopant on that lowest site: the median over the other atoms in slices of 4 Å, against the deep atoms of Si.", "height_over_the_boundary_A": [-30, -27, -23, -18, -14, -10, -5, -1, 2, 6, 10, 14], "eV": [0.01, 0.01, 0.0, -0.01, -0.02, -0.05, -0.12, -0.13, 0.1, 0.14, 0.16, 0.16]}, "structures": {"about": "Cartesian positions in Å, both relaxed in r²SCAN. The doped one has the lowest site at the interface, and began from PET-MAD's relaxed structure. Atoms count from 1.", "cell": [[7.6993, 0.0, 0.0], [-3.8496, 6.6678, 0.0], [0.0, 0.0, 60.1854]], "boundary_z": 38.07, "held_atoms": [1, 2, 8, 9, 15, 16, 22, 23, 29, 30, 31, 32, 112, 113, 115, 118, 126, 127, 129, 132], "clean": ["Si -1.916 3.331 7.995", "Si 0.009 4.442 8.755", "Si 0.009 4.442 11.110", "Si 1.934 5.553 11.897", "Si 1.934 5.553 14.253", "Si -3.841 6.664 15.040", "Si -3.841 6.664 17.397", "Si -3.841 6.665 7.995", "Si 1.933 1.108 8.755", "Si 1.934 1.108 11.110", "Si 3.859 2.219 11.897", "Si 3.859 2.219 14.254", "Si -1.916 3.331 15.040", "Si -1.916 3.331 17.398", "Si 1.933 3.331 7.995", "Si 3.858 4.442 8.755", "Si 3.859 4.442 11.110", "Si -1.916 5.553 11.896", "Si -1.916 5.553 14.253", "Si 0.009 6.664 15.040", "Si 0.009 6.664 17.397", "Si 0.009 6.665 7.995", "Si 5.783 1.108 8.755", "Si 5.784 1.108 11.110", "Si 0.009 2.219 11.897", "Si 0.009 2.219 14.254", "Si 1.933 3.331 15.040", "Si 1.934 3.331 17.398", "H -1.916 3.331 6.500", "H -3.841 6.665 6.500", "H 1.933 3.331 6.500", "H 0.009 6.665 6.500", "Si 1.933 1.108 18.183", "Si 1.933 1.108 20.540", "Si 3.858 2.219 21.327", "Si 3.858 2.218 23.684", "Si -1.917 3.331 24.468", "Si -1.916 3.331 26.824", "Si 0.008 4.439 27.613", "Si 0.009 4.434 29.971", "Si 1.933 5.557 30.737", "Si 0.008 4.442 18.184", "Si 0.009 4.442 20.542", "Si 1.933 5.554 21.328", "Si 1.933 5.554 23.686", "Si -3.842 6.665 24.474", "Si -3.841 6.664 26.833", "Si 1.933 1.112 27.616", "Si 1.934 1.115 29.973", "Si 3.858 2.215 30.778", "Si 5.783 1.108 18.183", "Si 5.783 1.108 20.540", "Si 0.008 2.219 21.327", "Si 0.008 2.218 23.684", "Si 1.933 3.331 24.468", "Si 1.934 3.331 26.824", "Si 3.858 4.439 27.613", "Si 3.858 4.434 29.971", "Si -1.916 5.557 30.737", "Si 3.858 4.442 18.184", "Si 3.858 4.442 20.542", "Si -1.917 5.554 21.328", "Si -1.916 5.554 23.686", "Si 0.008 6.665 24.474", "Si 0.009 6.664 26.833", "Si 5.783 1.112 27.616", "Si 5.783 1.115 29.973", "Si 0.008 2.215 30.778", "Si 1.934 5.545 33.088", "Si -3.841 6.654 33.871", "Si 3.858 6.484 36.221", "Si 1.932 1.087 36.908", "Si 3.859 2.236 33.144", "Si -1.916 3.351 33.924", "Si -1.914 3.392 36.276", "Si 0.010 4.307 37.333", "Si -1.916 5.545 33.088", "Si 0.008 6.654 33.871", "Si 0.009 6.484 36.221", "Si 5.782 1.087 36.908", "Si 0.009 2.235 33.144", "Si 1.933 3.351 33.924", "Si 1.936 3.392 36.276", "Si 3.860 4.307 37.333", "Zr 3.857 0.123 38.974", "Zr 1.938 1.122 41.672", "Zr 1.938 4.484 42.959", "Zr 3.860 3.481 40.190", "Si 0.013 5.900 41.677", "Si 1.934 2.015 39.091", "Si 1.937 5.357 40.244", "Si 3.862 2.602 42.882", "Zr 3.863 0.120 44.320", "Si 1.939 2.023 44.358", "Zr 0.008 0.124 38.974", "Zr 5.788 1.122 41.672", "Zr -1.911 4.484 42.959", "Zr 0.011 3.480 40.190", "Si 3.863 5.900 41.677", "Si 5.784 2.015 39.091", "Si -1.913 5.357 40.244", "Si 0.012 2.602 42.882", "Zr 0.014 0.120 44.320", "Si 5.789 2.023 44.358", "Zr 1.936 1.159 47.001", "Zr 1.937 4.498 48.326", "Zr 3.864 3.459 45.633", "Si 0.011 5.931 47.038", "Si 1.940 5.353 45.606", "Si 3.861 2.598 48.275", "Zr 3.861 0.128 49.691", "Zr 1.938 1.181 52.355", "Zr 1.938 4.515 53.685", "Zr 3.864 3.480 50.981", "Si 0.013 5.950 52.400", "Si 1.939 2.020 49.721", "Si 1.937 5.366 50.977", "Si 3.863 2.616 53.641", "Zr 5.785 1.159 47.001", "Zr -1.913 4.498 48.326", "Zr 0.015 3.459 45.633", "Si 3.861 5.931 47.038", "Si -1.910 5.352 45.606", "Si 0.011 2.598 48.275", "Zr 0.012 0.128 49.691", "Zr 5.788 1.181 52.355", "Zr -1.912 4.515 53.685", "Zr 0.015 3.480 50.981", "Si 3.863 5.950 52.400", "Si 5.789 2.020 49.721", "Si -1.913 5.366 50.977", "Si 0.013 2.616 53.641"], "doped": ["Si -1.916 3.331 7.905", "Si 0.009 4.442 8.665", "Si 0.010 4.440 11.019", "Si 1.935 5.552 11.805", "Si 1.936 5.551 14.161", "Si -3.839 6.663 14.947", "Si -3.839 6.662 17.303", "Si -3.841 6.665 7.905", "Si 1.933 1.108 8.665", "Si 1.935 1.107 11.019", "Si 3.860 2.218 11.805", "Si 3.860 2.217 14.161", "Si -1.915 3.329 14.946", "Si -1.914 3.329 17.303", "Si 1.933 3.331 7.905", "Si 3.858 4.442 8.665", "Si 3.860 4.440 11.019", "Si -1.915 5.552 11.805", "Si -1.914 5.551 14.161", "Si 0.010 6.663 14.946", "Si 0.011 6.663 17.302", "Si 0.009 6.665 7.905", "Si 5.783 1.108 8.665", "Si 5.785 1.107 11.019", "Si 0.010 2.218 11.805", "Si 0.011 2.217 14.161", "Si 1.935 3.329 14.946", "Si 1.936 3.329 17.303", "H -1.916 3.331 6.410", "H -3.841 6.665 6.410", "H 1.933 3.331 6.410", "H 0.009 6.665 6.410", "Si 1.936 1.106 18.088", "Si 1.936 1.106 20.444", "Si 3.860 2.217 21.231", "Si 3.860 2.216 23.588", "Si -1.915 3.329 24.370", "Si -1.915 3.328 26.726", "Si 0.009 4.437 27.518", "Si 0.008 4.434 29.877", "Si 1.934 5.555 30.645", "Si 0.010 4.440 18.087", "Si 0.011 4.440 20.443", "Si 1.934 5.552 21.229", "Si 1.934 5.551 23.586", "Si -3.840 6.662 24.367", "Si -3.841 6.661 26.723", "Si 1.930 1.107 27.510", "Si 1.927 1.108 29.865", "Si 3.857 2.212 30.639", "Si 5.785 1.106 18.088", "Si 5.785 1.106 20.444", "Si 0.010 2.218 21.228", "Si 0.010 2.217 23.585", "Si 1.934 3.329 24.370", "Si 1.933 3.328 26.726", "Si 3.858 4.440 27.509", "Si 3.858 4.438 29.865", "Si -1.919 5.555 30.645", "Si 3.860 4.440 18.089", "Si 3.860 4.440 20.446", "Si -1.914 5.552 21.229", "Si -1.914 5.551 23.585", "Si 0.009 6.662 24.375", "Si 0.009 6.661 26.734", "Si 5.786 1.107 27.510", "Si 5.788 1.108 29.865", "Si 0.007 2.213 30.677", "Si 1.937 5.549 33.000", "Si -3.845 6.653 33.808", "Si 3.856 6.472 36.160", "Si 1.915 1.060 36.916", "Si 3.856 2.223 32.993", "Si -1.931 3.338 33.793", "Si -2.065 3.290 36.130", "Sb 0.009 4.271 37.276", "Si -1.927 5.549 33.000", "Si 0.005 6.659 33.763", "Si 0.006 6.633 36.114", "Si 5.794 1.058 36.917", "Si 0.006 2.220 33.046", "Si 1.942 3.338 33.792", "Si 2.082 3.290 36.130", "Si 3.858 4.312 37.301", "Zr 3.855 0.157 38.985", "Zr 1.932 1.126 41.667", "Zr 1.935 4.489 42.963", "Zr 3.856 3.490 40.174", "Si 0.009 5.910 41.687", "Si 1.927 2.016 39.105", "Si 1.927 5.361 40.256", "Si 3.858 2.605 42.886", "Zr 3.860 0.127 44.322", "Si 1.939 2.022 44.365", "Zr 0.003 0.116 38.963", "Zr 5.786 1.126 41.666", "Zr -1.914 4.488 42.963", "Zr 0.007 3.468 40.229", "Si 3.859 5.904 41.681", "Si 5.783 2.018 39.105", "Si -1.912 5.362 40.257", "Si 0.008 2.599 42.904", "Zr 0.011 0.125 44.323", "Si 5.785 2.022 44.365", "Zr 1.934 1.159 47.002", "Zr 1.936 4.498 48.328", "Zr 3.861 3.460 45.634", "Si 0.009 5.933 47.043", "Si 1.936 5.354 45.607", "Si 3.860 2.599 48.276", "Zr 3.861 0.129 49.692", "Zr 1.938 1.181 52.355", "Zr 1.938 4.515 53.685", "Zr 3.865 3.478 50.982", "Si 0.013 5.950 52.400", "Si 1.939 2.019 49.724", "Si 1.938 5.365 50.977", "Si 3.863 2.616 53.641", "Zr 5.784 1.159 47.001", "Zr -1.914 4.498 48.328", "Zr 0.012 3.459 45.636", "Si 3.859 5.932 47.042", "Si -1.913 5.354 45.607", "Si 0.010 2.599 48.277", "Zr 0.012 0.129 49.692", "Zr 5.788 1.181 52.355", "Zr -1.912 4.515 53.685", "Zr 0.015 3.478 50.982", "Si 3.863 5.950 52.400", "Si 5.788 2.019 49.724", "Si -1.912 5.365 50.977", "Si 0.013 2.616 53.641"]}, "notes_on_the_results": {"warnings": ["In r²SCAN the Fermi level of the doped cell lies at or past a band edge of Si. Carriers then limit the shift, which depends on the method's gap and the slab's thickness.", "In HSE06 the Fermi level of the doped cell lies at or past a band edge of Si. Carriers then limit the shift, which depends on the method's gap and the slab's thickness.", "In r²SCAN the fit leaves ZrSi under a mean pressure of 3.9 GPa, which can move a misfitting dopant's energy there by tenths of an eV from a relaxed film's."]}, "run_times": ["r²SCAN relaxation in our DFT code, 21 runs (132 atoms): 120 to 280 s each on 16 vCPUs (AMD EPYC, Intel Xeon).", "search of the dopant's sites with the learned potential PET-MAD (132 atoms): 427 s on 16 vCPUs (AMD EPYC).", "r²SCAN single point in our DFT code, 23 runs (2 to 132 atoms): 3 to 345 s each on 16 vCPUs (AMD EPYC).", "HSE06 single point in our DFT code, 10 runs (132 atoms): 146 to 317 s each on 32 vCPUs (AMD EPYC).", "r²SCAN relaxation in our DFT code, 4 runs (528 atoms): 587 to 894 s each on 60 vCPUs (Intel Xeon).", "r²SCAN single point in our DFT code, 4 runs (528 atoms): 423 to 1,132 s each on 60 vCPUs (AMD EPYC, Intel Xeon).", "r²SCAN band edges of a bulk crystal in our DFT code, 2 runs (2 atoms): 5 s each on 16 vCPUs (AMD EPYC).", "HSE06 band edges of a bulk crystal in our DFT code (2 atoms): 7 s on 16 vCPUs (AMD EPYC)."]}